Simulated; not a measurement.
{"formula": "CuIrS2", "space_group": "R-3m", "property": "orbital make-up of the electronic states", "method": {"name": "r²SCAN, with Löwdin's projections of the states", "program": "our DFT code", "known_error": "In our tests on 61 crystals, our DFT code and VASP agreed within 0.05 eV on a centre and 1 point on a share nine times in ten, but another choice of orbitals often changes a share by 10 to 60% of itself, and typically moves a centre by 0.1 eV, or by 0.3 for an early metal's d and 0.7 for a metal's p."}, "notes": ["Our DFT code projects the states on free atoms' orbitals, made orthogonal by Löwdin's method, and our own script averages over energy, so counts and shares are approximate.", "A shell's centre is the mean energy of the middle 80% of its filled states, over all its element's atoms, and its marks are the means around their 10% and 90% points. Its count includes its share of the bonds, so a formally empty shell has one too.", "Energies are from the valence-band top, and states are counted down to −12 eV, or −17 for S 3p. A shell may have gaps between its marks, so its centre is a mean and needn't be a level. Weight in a distant band can pull a mark far out, and the centre too.", "The shares of the highest filled and the lowest empty state are means over any states that are degenerate with them. Those within 0.3 eV can differ, since a flatter band nearby can outweigh that state.", "The rest of the states lies in shells that aren't named, such as most elements' outer s, or in no orbital, as between the atoms. Most metals' empty p shells aren't projected on, so their neighbours' counts and shares take in part of that weight.", "These states are calculated without spin–orbit coupling, which would split Ir 5d.", "The remaining notes are on the crystal's structure and ground state.", "r²SCAN puts Cu's and Ag's filled d levels too high, so such a compound's gap is typically 0.6 to 1.1 eV too narrow, and can close."], "structure": {"cell": {"a": 3.587, "c": 19.809}, "sites": [["Cu", "3a", 0, 0, 0], ["Ir", "3b", 0, 0, 0.5], ["S", "6c", 0, 0, 0.1079]], "relaxed_in": "r²SCAN", "starting_structure": "a calculated one from the Alexandria database"}, "values": {"filled_shells": {"Cu 3d": {"electrons_per_atom": 9.7, "centre_eV": -1.96, "lower_mark_eV": -3.2, "upper_mark_eV": -1.3}, "Ir 5d": {"electrons_per_atom": 7.6, "centre_eV": -2.64, "lower_mark_eV": -5.9, "upper_mark_eV": -0.6}, "S 3p": {"electrons_per_atom": 4.5, "centre_eV": -4.36, "lower_mark_eV": -6.7, "upper_mark_eV": -0.9}}, "shares_within_0.3_eV_of_the_valence_band_top_percent": {"Ir 5d": 47, "S 3p": 42, "Cu 3d": 8, "the rest": 4}, "shares_within_0.3_eV_of_the_conduction_band_bottom_percent": {"Ir 5d": 41, "S 3p": 17, "Cu 3d": 5, "the rest": 37}, "shares_of_the_highest_filled_state_percent": {"Ir 5d": 49, "S 3p": 42, "Cu 3d": 6, "the rest": 3}, "shares_of_the_lowest_empty_state_percent": {"Ir 5d": 43, "S 3p": 12, "Cu 3d": 6, "the rest": 39}}, "ground_state": {"method": "r²SCAN", "program": "our DFT code", "energy_above_hull_meV_per_atom": 51, "magnetic_order": "none"}, "run_times": {"this_property": ["Our DFT code, r²SCAN single point with density of states (4 atoms, 8×8×8 k-mesh, 18×18×18 k-mesh for the density of states): 22 s on 4 vCPUs (AMD EPYC)."]}}